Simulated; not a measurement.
{"formula": "FeCo3Ge", "space_group": "Cmcm", "property": "magnetic ground state among collinear orders", "method": {"name": "r²SCAN", "program": "dft", "known_error": "On metals of V to Ni other than oxides and halides in our tests, it told rightly whether a magnet has a net moment or is an antiferromagnet in 82 of 96, made strong magnets' net moments 14% too large on average, and gave moments to 13 of 22 that have no magnetic order. Its competing phases and elements may have used one too. Put on one zero, their energies agreed within 0.13 meV per atom in nine of ten, but about one magnetic run in fifty ended in another state."}, "notes": ["The moments are spins alone, and a site's is that within a sphere whose radius is about 0.4 of its atom's shortest bond.", "A label such as Co1 counts that element's sites, in the structure's order.", "Moments that are too large can reverse the polarisation's sign, as they do in iron.", "r²SCAN puts the magnetic metals Cr, Fe and Co too low in energy beside many of their compounds, so one that has been made can seem unstable, most of all where that element is among its competing phases.", "In our tests r²SCAN made most magnetic metals' net moments too large, a few by over half. A weak moment can be several times too large, and even a large one may not be real."], "caution": "Some of these results are doubtful; see the notes after them.", "values": {"magnetic_order": "ferromagnetic", "kind_of_order_is_decided_in_this_method": true, "net_moment_μB_per_formula_unit": 7.56, "magnetisation_T": 1.54, "site_moments_μB": {"Fe": 3.02, "Co1": 1.76, "Co2": 1.39, "Co3": 1.76}, "spin_polarisation_at_fermi_level_percent": -37, "list_of_orders": [{"order": "parallel spins", "energy_meV_per_magnetic_atom": 0}, {"order": "spins opposed in none of the Co3–Fe pairs at 2.44 Å, none of the Co1–Co1 pairs at 2.46 Å, half of the Co2–Fe pairs at 2.47 Å and none of the Co1–Co2 pairs at 2.85 Å", "energy_meV_per_magnetic_atom": 116}, {"order": "spins opposed in none of the Co3–Fe pairs at 2.44 Å, none of the Co1–Co1 pairs at 2.46 Å, half of the Co2–Fe pairs at 2.47 Å and all of the Co1–Co2 pairs at 2.85 Å", "energy_meV_per_magnetic_atom": 116}, {"order": "spins opposed in all of the Co3–Fe pairs at 2.44 Å, none of the Co1–Co1 pairs at 2.46 Å, none of the Co2–Fe pairs at 2.47 Å and none of the Co1–Co2 pairs at 2.85 Å", "energy_meV_per_magnetic_atom": 182}]}, "structure": {"cell": {"a": 4.002, "b": 14.262, "c": 4.012}, "sites": [["Fe", "4c", 0, 0.1481, 0.25], ["Co", "4c", 0, 0.55, 0.25], ["Co", "4c", 0, 0.7499, 0.25], ["Co", "4c", 0, 0.9496, 0.25], ["Ge", "4c", 0, 0.3491, 0.25]], "relaxed_in": "r²SCAN", "starting_structure": "a calculated one from the Alexandria database"}, "ground_state": {"method": "r²SCAN", "program": "dft", "energy_above_hull_meV_per_atom": 37}, "notes_on_the_results": {"notes": ["By their coarse meshes of k-points, the list's energies can be several meV off.", "The polarisation is averaged over about 0.1 eV, and is negative since it favours the minority spin.", "This is the lowest state found from 41 collinear starts. The list's distances and energies, per Fe or Co atom, are from rougher runs with fewer k-points, on the structure relaxed from parallel spins. With the two compared states relaxed and with the full k-points, the best other state lies 111 meV per Fe or Co atom higher. The list leaves out further states, from +126 up."]}}